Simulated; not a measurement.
{"fragment": "Zn(C2H5)2Cl", "formula": "ZnC4H10Cl", "face": "Ru(0001)", "about": "Part of a network of reactions for the thermal atomic layer deposition of Ru on itself. The slab was cut from the crystal at rev-vdW-DF2's lattice (a = 2.711, c = 4.276 Å), and is 6.4 Å thick, with its lowest 50% of atoms held. In rev-vdW-DF2's tests of this slab with Cl, CO and an adatom, a finer k-mesh than the energies' moved an energy of adsorption by up to 0.01 eV (0.5%), a wider cell (where the site was the same) by 0.01 eV (0.6%), and more held layers by 0.07 eV (3.3%), where the percentages are of those energies' mean size.", "method": "Plane-wave PAW DFT. rev-vdW-DF2 made the structures and vibrations, from starts that learned potentials proposed, and r²SCAN+rVV10, optB88-vdW and RPBE are single points on those structures. optB88-vdW is close kin to rev-vdW-DF2, so their agreement shows little, and RPBE has no dispersion, so it binds large fragments too weakly. A star marks what is adsorbed. Each fragment is alone in its cell on a clean face, where a film that grows is crowded and rough. Energies are electronic, with no zero-point energy unless they say so. The slab is Ru64, with its lowest 32 atoms held, in a cell of 1.02 nm² by 22.5 Å, with a dipole correction. Its k-mesh is 2×2 shifted for structures and 3×3 shifted for energies, which are extrapolated from a Gaussian smearing of 0.2 eV. Each energy had a search for lower electronic states. rev-vdW-DF2's also tested for a magnet, and the other methods have spin only where it found one. Free molecules and solids were relaxed in rev-vdW-DF2 too, in cells and meshes of their own, and each method has one cutoff for them and the slab. Atoms count as bonded within 1.22 times the sum of their covalent radii plus 0.1 Å, and hollows of different stacking aren't told apart. Wavenumbers are with the slab held still, so by the reduced mass the stretch of a bond to one of its atoms is too low, by up to about half where that atom is much the lighter.", "search": "The learned potential PET-MAD relaxed 112 starts, which were made by docking it at random sites. It then tried 96 changes to the lowest. Another learned potential relaxed 144 more starts. DFT relaxed 3 of the proposed structures.", "known_errors": ["Against 9 binding energies of H, O and small molecules on Ru, Rh and Ir, derived from measurements, the mean absolute error was 0.33 eV (29% of the mean size) in rev-vdW-DF2, 0.49 (43%) in r²SCAN+rVV10, 0.33 (29%) in optB88-vdW and 0.29 (25%) in RPBE. In rev-vdW-DF2, all of them were too strong. RPBE's error is mostly that of NH₃ and two alkanes, which it binds too weakly or not at all. In rev-vdW-DF2, 7 differences between them of over 0.2 eV (0.61 on average) were 25% off, and 100% had the right sign. So rev-vdW-DF2 missed our pass mark (0.2 eV and 25%, with differences under 50% off and 85% right in sign). Trends between faces are barely tested. No measured case had a halogen, a precursor or a large ligand, or was on Mo or a compound.", "In all 26 whole reactions that were checked against tabulated enthalpies (of metal halides, carbonyls and RuO₄), all four methods put the way from the gaseous precursor to the film too far uphill, by a mean 1.6 to 1.9 eV a molecule (47% to 57% of the mean size). Their spread doesn't show this error, and how it's shared among the steps is unknown.", "A random 75 early fragments were searched again, about three times as hard and from another seed. In rev-vdW-DF2 that found a state over 0.1 eV lower (3% of a mean formation energy) in 6 of them, by at most 0.8 eV. The larger ones among them had had about 50 to 65 starts on PET-MAD, where later ones have 112."], "first_starts_that_became_something_else_on_PET-MAD": {"Zn(C2H5)* + C2H5* + Cl*": 108, "ZnCl* + 2 C2H5*": 1, "Zn(C2H5)2* + Cl*": 1}, "formation_energy_eV": {"reaction": "Zn(solid) + 4 CH4(g) + HCl(g) → Zn(C2H5)2Cl* + 3.5 H2(g)", "rev-vdW-DF2": 0.77, "r²SCAN+rVV10": 0.43, "optB88-vdW": 0.78, "RPBE": 3.15, "range": "2.72 eV, 212% of their mean size (0.35 eV without RPBE)", "signs": "agree"}, "in_rev-vdW-DF2": {"bonded": "Zn to 3 Ru; C to 1 Ru (×2); Cl to 1 Ru", "bonds_to_the_slab_Å": {"Zn1–Ru(s)": [2.5, 2.5, 2.66], "C2–Ru(s)": [2.31], "C9–Ru(s)": [2.31], "Cl16–Ru(s)": [2.58]}, "own_bonds_Å": {"Zn1–C2": 2.25, "C2–C5": 1.52, "Zn1–C9": 2.25, "C9–C12": 1.52, "Zn1–Cl16": 2.27}, "bader_charge_e": -0.39, "bader_charges_e": {"Zn1": 0.75, "C2": -0.28, "C5": 0.02, "C9": -0.28, "C12": 0.02, "Cl16": -0.54}, "work_function_eV": {"clean": 5.3, "with_it": 4.26}, "d_band_centre_of_the_bonded_atoms_when_clean_eV": -1.46, "largest_move_of_a_slab_atom_Å": 0.13, "wavenumbers_cm-1": "46 59 78 87 98 116 117 118 134 160 194 221 225 278 289 292 353 355 515 524 849 856 945 951 994 996 1137 1137 1172 1197 1328 1330 1363 1371 1380 1384 1433 1439 2660 2667 2675 2695 2773 2779 2907 2909 2983 2985", "poses_and_their_eV_above_it_on_the_structures_mesh": [["Zn to 3 Ru; C to 1 Ru (×2); Cl to 1 Ru", 0.0], ["Zn to 3 Ru; C to 1 Ru (×2); Cl to 1 Ru", 0.03]], "structure_Å": "Zn1 0.00 0.00 1.99; C2 0.00 2.23 2.28; H3 -0.40 1.63 3.15; H4 -0.85 2.95 2.18; C5 1.25 2.94 2.79; H6 1.54 3.80 2.13; H7 2.12 2.27 2.85; H8 1.08 3.40 3.78; C9 -1.93 -1.12 2.28; H10 -2.97 -0.74 2.19; H11 -1.61 -0.47 3.15; C12 -1.92 -2.55 2.79; H13 -2.40 -2.65 3.78; H14 -0.90 -2.98 2.84; H15 -2.52 -3.24 2.13; Cl16 1.90 -1.10 2.60; Ru(s) -1.31 -0.92 0.07; Ru(s) 1.57 -0.91 0.04; Ru(s) 0.14 1.59 0.07"}, "run_times": ["a search for a fragment's poses with the learned potential PET-MAD (80 atoms): 1,403 s on 16 vCPUs (Intel Xeon).", "relaxations with a learned potential, and not DFT (80 atoms): 38 s on one shared H100.", "rev-vdW-DF2 relaxation of a slab, 4 runs (64 to 80 atoms): 29 to 223 s each on 16 vCPUs (AMD EPYC, Intel Xeon).", "rev-vdW-DF2 single point on a slab, with a search for lower electronic states, 3 runs (64 to 80 atoms): 16 to 310 s each on 16 vCPUs (AMD EPYC).", "r²SCAN+rVV10 single point on a slab, with a search for lower electronic states, 2 runs (64 to 80 atoms): 130 to 179 s each on 16 vCPUs (AMD EPYC, Intel Xeon).", "optB88-vdW single point on a slab, with a search for lower electronic states, 2 runs (64 to 80 atoms): 32 to 46 s each on 16 vCPUs (AMD EPYC).", "RPBE single point on a slab, with a search for lower electronic states, 2 runs (64 to 80 atoms): 24 to 46 s each on 16 vCPUs (AMD EPYC, Intel Xeon).", "rev-vdW-DF2 force constants of an adsorbate by finite differences in the DFT code, 3 runs (80 atoms): 460 to 1,330 s each on 16 vCPUs (AMD EPYC, Intel Xeon)."]}